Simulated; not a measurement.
{"formula": "Ta2V3Si", "space_group": "R-3m", "property": "Bader charges", "method": {"name": "r²SCAN, with Bader's analysis of the density", "program": "our DFT code", "known_error": "In our tests on over 100 crystals, our DFT code's and VASP's mean charges of an element differed by 0.01 e in the median, and by about 0.3 e at most, in perchlorates, where our DFT code's match a calculation with all the electrons."}, "notes": ["A Bader charge is not an oxidation state: in a salt it's usually smaller, and in an alloy it also counts how the atoms share the space.", "Our own script averages the atoms' charges, and gives any maximum of the density on a bond between two like atoms of a non-metal or metalloid to those atoms.", "Electrons between the atoms, as in an electride, count as an atom's unless the density has a maximum there.", "The values leave out spin–orbit coupling."], "caution": "The crystal's structure or ground state is in some doubt; see the notes after the results.", "structure": {"cell": {"a": 4.921, "c": 12.545}, "sites": [["Ta", "6c", 0, 0, 0.3743], ["V", "9d", 0.5, 0, 0.5], ["Si", "3a", 0, 0, 0]], "relaxed_in": "r²SCAN", "starting_structure": "a calculated one from the Alexandria database"}, "values": {"mean_charges_e": {"Ta": 0.36, "V": 0.22, "Si": -1.38}, "mean_basin_volumes_Å3": {"Ta": 17.2, "V": 12.0, "Si": 17.2}}, "ground_state": {"method": "r²SCAN", "program": "our DFT code", "energy_above_hull_meV_per_atom": 43, "magnetic_order": "none"}, "notes_on_the_results": {"notes": ["The remaining notes are on the crystal's structure and ground state.", "Another structure of this formula, one from the Materials Project in space group P6_3/mmc, lies 7 meV per atom below the crystal."]}, "run_times": {"this_property": ["Our DFT code, r²SCAN single point with Bader charges (6 atoms, 1,024 k-points): 30 s on 4 vCPUs (Intel Xeon)."]}}